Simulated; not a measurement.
{"formula": "Bi2Ga4O9", "space_group": "Pbam", "property": "band gap under pressure", "method": {"name": "r²SCAN, from cells of slightly less and more volume with the shape and atoms relaxed, at 0 K", "program": "dft", "known_error": "In our tests of r²SCAN on nine mostly stiff crystals without moments, the gap's dE/d ln V was on average 1.0 eV from the measured one and its dE/dP 7 meV per GPa, though a soft crystal's error per GPa can be many times that."}, "notes": ["The slopes leave out spin–orbit coupling, which can change them.", "The remaining notes are on the crystal's structure and ground state.", "With spin–orbit coupling a gap in r²SCAN is usually too narrow, so it needn't be nearer the real one than the gap without."], "caution": "The crystal's structure or ground state is in some doubt; see the notes after the results.", "values": {"gap_slope_with_pressure_meV_per_GPa": -16.5, "gap_slope_with_log_volume_eV": 1.7, "least_direct_gap_slope_with_log_volume_eV": 2.4, "hydrostatic_bulk_modulus_GPa": 103}, "structure": {"cell": {"a": 7.965, "b": 8.311, "c": 5.906}, "sites": [["Bi", "4g", 0.1748, 0.3297, 0], ["Ga", "4e", 0, 0, 0.2582], ["Ga", "4h", 0.1492, 0.6632, 0.5], ["O", "2d", 0, 0.5, 0.5], ["O", "4g", 0.1473, 0.0685, 0], ["O", "4h", 0.1321, 0.0927, 0.5], ["O", "8i", 0.1301, 0.7929, 0.2433]], "relaxed_in": "r²SCAN", "starting_structure": "a calculated one from the Materials Project"}, "measured": ["The measured bulk modulus is 102 ± 8 GPa, by x-ray diffraction under pressure, on a powder (López-de-la-Torre et al., Journal of Solid State Chemistry, 2009).", "A bulk modulus that is fitted to volumes under pressure depends on how fast the fit lets it rise with pressure, and can be off by several per cent. At room temperature it also tends to lie below its value at 0 K."], "ground_state": {"method": "r²SCAN", "program": "dft", "energy_above_hull_meV_per_atom": 0, "band_gap_eV": 3.43, "band_gap_with_spin_orbit_eV": 3.27, "magnetic_order": "none"}, "notes_on_the_results": {"notes": ["With 2% less and more volume (steps of 0.02 in ln V), and the shape and atoms relaxed, the pressure changes by +2.14 and −1.97 GPa, which is a bulk modulus of 103 GPa. Each 1% of volume changes a by 0.43%, b by 0.32% and c by 0.25%.", "The r²SCAN gap changes by −38 meV when squeezed and by +30 meV when stretched, so dE/d ln V is 1.70 eV and dE/dP is −16.5 meV per GPa.", "The least direct gap changes by −52 meV when squeezed and by +44 meV when stretched, so its dE/d ln V is 2.40 eV and its dE/dP is −23.3 meV per GPa.", "The remaining notes are on the crystal's structure and ground state.", "The crystal's relaxation began in space group Pnma with 60 atoms in the primitive cell, and ended within 0.03 Å of the higher symmetry of space group Pbam.", "The ground state's band edges weren't searched for again with spin–orbit coupling, so its gap with that may be too wide.", "Without spin–orbit coupling, a wide gap in r²SCAN of an oxide of Bi is typically within about 10% of the measured edge of absorption."]}, "run_times": {"this_property": ["r²SCAN relaxation in a fixed cell, 6 runs (30 atoms, 120 k-points): from 20 s (1 step) to 49 s (5 steps) on 16 vCPUs (AMD EPYC), summing to 3.7 min.", "r²SCAN single point with band energies, 3 runs (30 atoms, 24 k-points, bands at 33 k-points): 13 to 16 s each on 16 vCPUs (AMD EPYC), summing to 43 s.", "Together these used 70 vCPU-minutes."]}}